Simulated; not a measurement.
{"formula": "C9H11NO3S", "space_group": "P-1", "property": "effective masses", "method": {"name": "r²SCAN+rVV10 without spin–orbit coupling or phonons, as the bare bands' conductivity masses, averaged over each edge's carriers at 300 K", "program": "The DFT code and BoltzTraP2 26.3.1"}, "notes": ["A carrier's mass is the harmonic mean over directions.", "The distance to the next band is the least at one k-point, among the states within 0.1 eV of the edge.", "A density-of-states mass gives the effective density of states at 300 K, and can lie under the conductivity mass where a band isn't parabolic.", "Values are capped at 50 mₑ. A heavier mass is only rough, and the interpolation's noise can make it far too light.", "Coordinates of k are in the reciprocal axes of the conventional cell.", "The remaining notes are on the crystal's structure and ground state.", "In a crystal of molecules, the gap in r²SCAN+rVV10 was typically 35 to 45% narrower than by G₀W₀ in our tests."], "values": {"electron_mass_mₑ": 9.7, "electron_masses_by_direction_mₑ": {"at 17° from the normal to the ac plane": 5.4, "at 15° from a": 9.9, "at 5° from the normal to the ab plane": 41}, "electron_density_of_states_mass_mₑ": 6.7, "effective_density_of_conduction_states_at_300_K_per_cm3": 4.4e+20, "conduction_bottom_at": "zone-boundary point k = (0, 0.5, 0)", "distance_to_the_next_conduction_band_eV": 0.03, "hole_mass_mₑ": 9.6, "hole_masses_by_direction_mₑ": {"at 12° from a": 4.4, "at 4° from c": 12, "normal to the ac plane": "over 50"}, "hole_density_of_states_mass_mₑ": 8.5, "effective_density_of_valence_states_at_300_K_per_cm3": 6.2e+20, "valence_top_at": "zone-boundary point k = (0.5, 0, 0)", "distance_to_the_next_valence_band_eV": 0.43}, "structure": {"cell": {"a": 5.518, "b": 9.384, "c": 9.152, "alpha": 99.08, "beta": 98.93, "gamma": 104.97}, "sites": [["C", "2i", 0.0129, 0.1555, 0.2088], ["C", "2i", 0.049, 0.9999, 0.2041], ["C", "2i", 0.0947, 0.3755, 0.1551], ["C", "2i", 0.1238, 0.2595, 0.3702], ["C", "2i", 0.1732, 0.4174, 0.3312], ["C", "2i", 0.194, 0.6869, 0.8824], ["C", "2i", 0.1996, 0.1153, 0.7969], ["C", "2i", 0.2456, 0.8236, 0.8494], ["C", "2i", 0.3668, 0.2196, 0.4285], ["H", "2i", -0.0128, 0.2372, 0.4444], ["H", "2i", 0.0618, 0.4857, 0.3801], ["H", "2i", 0.1181, 0.9654, 0.1026], ["H", "2i", 0.1859, 0.4597, 0.0965], ["H", "2i", 0.2782, 0.089, 0.6968], ["H", "2i", 0.3262, 0.6238, 0.9117], ["H", "2i", 0.3461, 0.1292, 0.8972], ["H", "2i", 0.376, 0.4804, 0.365], ["H", "2i", 0.4292, 0.8965, 0.8431], ["H", "2i", 0.43, 0.2508, 0.5513], ["H", "2i", 0.4768, 0.7261, 0.6223], ["O", "2i", 0.0396, 0.7102, 0.2057], ["O", "2i", 0.1735, 0.2403, 0.1231], ["O", "2i", 0.3701, 0.3709, 0.8111], ["N", "2i", 0.1718, 0.2705, 0.8011], ["S", "2i", 0.2941, 0.0156, 0.3711]], "relaxed_in": "r²SCAN+rVV10", "starting_structure": "a measured one from the Crystallography Open Database"}, "ground_state": {"method": "r²SCAN+rVV10", "program": "dft", "energy_above_hull_meV_per_atom": 366, "magnetic_order": "none"}, "notes_on_the_results": {"notes": ["Holes, whose edge lies at the zone-boundary point k = (0.5, 0, 0): 4.44 mₑ at 12° from a, 11.8 at 4° from c and 580 normal to the ac plane, with a harmonic mean of 9.64. Their density-of-states mass, with all bands and valleys, is 8.51 mₑ. At the edge's own wavevector, the next band lies 0.71 eV lower. Among the states within 0.1 eV of the edge, that vertical distance falls to about 0.43 eV.", "The remaining notes are on the crystal's structure and ground state.", "Its volume ends 9% smaller and its cell's c ends 6% shorter than in the measured structure from which it began. The calculation leaves out thermal and zero-point expansion."], "on_the_method": {"known_error": "We have no test on crystals of molecules or on bands as narrow as its electrons' and holes', whose masses depend strongly on the functional, and whose real carriers often hop as small polarons."}}, "run_times": {"this_property": ["r²SCAN+rVV10 single point with band energies, 5 runs (50 atoms, 24 k-points): from 10 s (bands at 7 k-points) to 45 s (bands at 320 k-points) on 16 vCPUs (Intel Xeon), summing to 2.5 min.", "BoltzTraP2, band interpolation and Boltzmann transport (50 atoms, 4 bands, 342 irreducible k-points): 5 s on 4 vCPUs (AMD EPYC).", "Together these used 41 vCPU-minutes."]}}